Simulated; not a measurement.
{"formula": "C8H16Cl2O2Pt", "space_group": "C2/c", "property": "Bader charges", "method": {"name": "r²SCAN+rVV10, with Bader's analysis of the density", "program": "our DFT code", "known_error": "In our tests on over 100 crystals, our DFT code's and VASP's mean charges of an element differed by 0.01 e in the median, and by about 0.3 e at most, in perchlorates, where our DFT code's match a calculation with all the electrons."}, "notes": ["Sites are numbered by element in the order of the structure's list, and are given only where an element's atoms differ by 0.05 e or more.", "A Bader charge is not an oxidation state: in a salt it's usually smaller, and in an alloy it also counts how the atoms share the space.", "Our own script averages the atoms' charges, and gives any maximum of the density on a bond between two like atoms of a non-metal or metalloid to those atoms.", "The values leave out spin–orbit coupling.", "The remaining notes are on the crystal's structure and ground state.", "In a crystal of molecules, the gap in r²SCAN+rVV10 was typically 35 to 45% narrower than by G₀W₀ in our tests.", "With spin–orbit coupling a gap in r²SCAN+rVV10 is usually too narrow, so it needn't be nearer the real one than the gap without."], "values": {"mean_charges_e": {"Pt": 0.51, "H": 0.06, "C": 0.25, "O": -1.15, "Cl": -0.6}, "charges_of_unlike_sites_e": {"H1": 0.08, "H2": 0.08, "H3": 0.03, "H4": 0.1, "H5": 0.03, "H6": 0.02, "H7": 0.09, "H8": 0.09, "C1": -0.01, "C2": 0.66, "C3": -0.01, "C4": 0.34}, "mean_basin_volumes_Å3": {"Pt": 22.1, "H": 6.5, "C": 9.1, "O": 13.8, "Cl": 31.4}}, "structure": {"cell": {"a": 15.798, "b": 7.107, "c": 10.458, "beta": 99.59}, "sites": [["Pt", "4e", 0, 0.0254, 0.25], ["H", "8f", 0.0297, 0.4384, 0.4062], ["H", "8f", 0.0287, 0.236, 0.5007], ["H", "8f", 0.1324, 0.4571, 0.6192], ["H", "8f", 0.1278, 0.1608, 0.1019], ["H", "8f", 0.1861, 0.4871, 0.4845], ["H", "8f", 0.1922, 0.2704, 0.5689], ["H", "8f", 0.1928, 0.0008, 0.2087], ["H", "8f", 0.2374, 0.22, 0.1659], ["C", "8f", 0.0696, 0.3184, 0.4469], ["C", "8f", 0.0828, 0.2079, 0.3313], ["C", "8f", 0.1502, 0.3881, 0.5344], ["C", "8f", 0.1798, 0.1478, 0.1838], ["O", "8f", 0.156, 0.2411, 0.2968], ["Cl", "8f", 0.0975, 0.2132, 0.8432]], "relaxed_in": "r²SCAN+rVV10", "starting_structure": "a measured one from the Crystallography Open Database"}, "ground_state": {"method": "r²SCAN+rVV10", "program": "our DFT code", "energy_above_hull_meV_per_atom": 161, "magnetic_order": "none"}, "notes_on_the_results": {"notes": ["The remaining notes are on the crystal's structure and ground state.", "Its volume ends 6% smaller than in the measured structure from which it began. The calculation leaves out thermal and zero-point expansion."]}, "run_times": {"this_property": ["Our DFT code, r²SCAN+rVV10 single point with Bader charges (58 atoms, 72 k-points): 27 s on 16 vCPUs (Intel Xeon)."]}}